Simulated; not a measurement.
{"material": "amorphous SiO₂/largely crystalline HfO₂ with an oxide layer of 75% Mg and 25% V", "family": "dipole layers between amorphous silica and largely crystalline hafnia", "design": {"dopant": "V", "codopant": "Mg", "share": 75}, "added_cations_1e14_per_cm2": {"Mg": 5.44, "V": 1.81}, "method": "Learned potentials made this structure. NEP89 quenched the two films, and PET-MAD relaxed them, and then, with every mass set to 25 u, melted the middle of the stack at 5000 K, held it at 3200 K for 4.5 ps, cooled it to 1400 K in 9 ps and then to 100 K, and relaxed it. r²SCAN at 500 eV (PAW, Γ point, dipole correction) then relaxed it for up to 12 steps, towards 0.12 eV/Å. Atoms tagged 0 stayed where the potentials put them, and those tagged 2 moved as one body. The undoped stacks' and crystalline oxides' values were calculated beforehand in the DFT code, with the same PAW files. A threshold shift is the vacuum step of a blank, which is the same stack with a layer of HfO₂, less this stack's.", "check_against_measurements": "This method missed its check: for six elements, differences between mean shifts were 0.32 V off, where 0.25 was allowed and predicting no change gives 0.44. That supports a large change's direction, and not its size. The other quantities are unchecked. No measured shift was compared for V.", "limits": "There is no silicon channel, gate metal or fixed charge, and the layer was put at the interface by hand. The potentials have no explicit long-range electrostatics. PET-MAD's energies favour large dipoles more than r²SCAN's do, so it probably exaggerates differences between layers. The slab's free faces can set its gap. The melt's height is fixed by an assumed volume for each oxide, which the added thickness mostly repeats.", "note": "This is one small glass. Its step scatters from glass to glass by 0.6 to 1.2 V, depending on the layer, so only the mean of many is a prediction. A state's shares are as the DFT code divides it among the atoms, and another division would give other shares.", "zero_of_the_shifts": "The blank only adds HfO₂ to HfO₂, which should shift nothing, yet its vacuum step lies 0.26 ± 0.05 V from that of the stack with no layer, for an unknown cause. So the zero of these shifts is unsure by about that much, and those from the blank were mostly more negative than the measured ones.", "threshold_shift_of_all_cells_V": {"mean": -0.298, "standard_error": 0.081, "cells": 127, "mean_from_the_stack_with_no_layer": -0.029}, "r2SCAN": {"vacuum_step_hafnia_less_silica_eV": -1.826, "slab_gap_eV": 2.808, "highest_filled_state_shares": {"Si": 0.02, "O": 0.95, "Hf": 0.02, "Mg": 0.01, "V": 0.0}, "lowest_empty_state_shares": {"Si": 0.0, "O": 0.27, "Hf": 0.03, "Mg": 0.01, "V": 0.68}, "threshold_shift_V": 0.031, "largest_force_left_eV_per_angstrom": 0.085, "dopants": {"Mg": {"effective_coordination_number": 3.74, "oxygen_bond_angstrom": 1.985, "share_of_its_oxygens_on_Si": 0.19, "share_of_its_oxygens_on_Hf": 0.76}, "V": {"effective_coordination_number": 3.83, "oxygen_bond_angstrom": 1.71, "share_of_its_oxygens_on_Si": 0.0, "share_of_its_oxygens_on_Hf": 0.75}}, "Si_O_Si_bridges": 45, "oxygens_on_one_Si": 6, "O_O_bonds": 0}, "structure_from_the_learned_potentials": {"cell_angstrom": [10.5, 10.5, 28.0], "elements": "Si O O Si O O Si O O O O O O O O O O O Si Si O Si O O O O Si Si O O Si O O Si Si O Si O Si Si O O O O Si Si O O O O O O O Si Si O O O Si Si Si O O Si O O O Si O O O Si O O O O Hf O O O O Hf O O O O Hf O O O O O O Hf O Hf O O Hf O O O O Hf Hf Hf Hf Hf O Hf Hf Hf Hf O Hf Hf Hf O Hf O O O O Hf O Hf O O O O O O O O O O Hf O O Hf O Hf O O O O O O Mg O O O Mg V Mg O Mg V O Mg O O Mg", "tags": "0010011010001101100100001001101110110010011110000110110111001001011101011112112111121122221212222122122211212111212211221112211122121222112221121111111111111111111", "positions_angstrom": [[9.808, 4.388, 5.892], [6.827, 3.411, 7.686], [9.206, 6.635, 11.956], [0.954, 9.727, 6.339], [6.502, 7.398, 5.343], [5.005, 6.717, 9.68], [3.021, 4.502, 9.115], [2.878, 5.903, 8.248], [8.322, 7.672, 9.697], [0.759, 0.532, 5.354], [5.803, 4.938, 5.895], [9.678, 7.114, 7.347], [5.503, 5.631, 12.26], [2.258, 2.105, 11.545], [9.866, 4.404, 7.506], [3.242, 8.395, 9.291], [9.78, 1.311, 11.785], [4.779, 7.23, 7.18], [6.358, 0.833, 6.327], [9.999, 0.139, 10.657], [8.28, 4.0, 5.498], [10.03, 7.358, 5.784], [0.396, 3.266, 5.399], [7.738, 0.859, 7.226], [6.234, 4.55, 9.992], [0.888, 8.255, 5.658], [6.811, 3.658, 6.089], [8.712, 7.972, 11.229], [3.067, 10.18, 11.299], [4.859, 0.7, 7.043], [10.47, 4.129, 8.969], [5.228, 8.908, 11.005], [5.31, 2.233, 12.528], [3.263, 0.778, 7.478], [5.812, 3.409, 8.94], [3.608, 4.785, 10.636], [3.914, 7.117, 8.523], [10.159, 9.804, 7.361], [6.383, 1.905, 11.332], [6.037, 6.415, 6.538], [4.265, 3.652, 8.504], [9.871, 4.011, 12.152], [5.865, 2.04, 9.808], [1.572, 3.79, 9.002], [6.237, 9.568, 12.026], [0.844, 1.93, 6.204], [7.196, 6.24, 7.697], [6.655, 10.052, 5.346], [10.175, 5.834, 5.217], [0.945, 0.321, 10.014], [10.242, 5.444, 9.902], [2.39, 1.992, 6.767], [3.119, 7.696, 11.983], [2.39, 0.913, 10.492], [7.415, 8.677, 5.74], [9.804, 9.165, 11.303], [9.625, 2.981, 9.756], [3.197, 1.056, 9.075], [9.21, 0.554, 7.873], [8.287, 7.394, 8.115], [9.232, 2.781, 11.322], [6.299, 2.237, 5.482], [8.869, 8.301, 5.096], [3.62, 8.733, 10.872], [10.222, 1.77, 7.404], [7.661, 2.843, 11.608], [6.913, 0.383, 11.424], [5.136, 5.504, 10.734], [7.6, 8.695, 7.383], [8.941, 0.327, 9.443], [2.43, 9.941, 7.007], [10.256, 5.474, 11.531], [3.157, 0.742, 14.424], [2.772, 10.339, 19.264], [8.377, 10.491, 16.998], [6.37, 8.95, 22.893], [5.195, 1.266, 14.464], [6.49, 8.537, 15.873], [2.872, 8.953, 22.895], [9.944, 2.31, 18.207], [4.467, 6.074, 16.316], [5.786, 9.537, 17.341], [4.658, 3.182, 14.881], [4.616, 6.548, 20.89], [1.346, 8.133, 18.286], [5.798, 9.888, 13.548], [4.615, 2.55, 22.466], [9.868, 6.511, 22.851], [1.118, 9.272, 21.081], [2.868, 3.698, 22.904], [9.299, 4.562, 16.422], [6.366, 1.257, 22.837], [3.714, 9.178, 17.034], [2.869, 10.387, 21.361], [1.111, 1.302, 20.882], [6.37, 10.388, 21.364], [4.614, 1.297, 20.881], [9.943, 1.868, 15.306], [9.87, 10.392, 21.367], [9.87, 8.955, 22.899], [9.833, 5.197, 19.18], [4.619, 9.27, 21.075], [8.119, 1.301, 20.885], [4.62, 7.804, 22.471], [1.152, 1.043, 18.69], [8.281, 1.114, 18.74], [1.116, 2.55, 22.471], [2.422, 9.903, 15.7], [6.363, 3.698, 22.894], [0.95, 6.202, 18.474], [8.068, 4.564, 18.278], [0.467, 3.217, 16.502], [8.121, 7.804, 22.472], [7.258, 2.716, 18.08], [6.367, 5.138, 21.37], [2.867, 5.139, 21.377], [3.352, 4.366, 15.913], [5.212, 0.825, 16.518], [1.119, 7.806, 22.476], [9.866, 1.259, 22.842], [0.939, 10.436, 16.916], [1.984, 2.399, 17.593], [6.41, 4.9, 19.374], [9.868, 5.141, 21.378], [8.122, 6.55, 20.889], [3.255, 8.395, 18.864], [9.912, 10.367, 19.21], [6.5, 0.081, 19.012], [8.119, 4.024, 21.084], [8.123, 9.273, 21.079], [4.35, 3.909, 17.694], [2.869, 6.511, 22.848], [9.853, 7.167, 17.062], [2.864, 1.256, 22.832], [1.118, 4.025, 21.089], [6.372, 6.508, 22.842], [2.164, 6.794, 13.438], [9.043, 9.89, 14.458], [4.614, 4.021, 21.079], [8.117, 2.552, 22.471], [9.866, 3.701, 22.904], [4.995, 5.768, 18.261], [2.981, 6.22, 18.986], [1.114, 6.552, 20.894], [5.204, 7.899, 18.496], [7.47, 8.464, 12.209], [1.511, 5.011, 16.979], [1.765, 3.255, 14.985], [6.249, 6.613, 15.674], [0.256, 6.228, 14.632], [3.294, 5.335, 14.075], [1.185, 5.831, 12.074], [4.639, 4.152, 13.098], [9.472, 6.193, 15.653], [2.014, 2.107, 13.427], [7.252, 1.447, 14.796], [7.554, 8.651, 14.24], [8.675, 0.733, 15.356], [8.094, 6.751, 14.803], [10.139, 9.094, 17.596], [1.939, 8.39, 14.678], [6.951, 5.755, 17.211], [5.315, 2.258, 17.92]]}, "structure_after_r2SCAN": {"cell_angstrom": [10.5, 10.5, 28.0], "elements": "Si O O Si O O Si O O O O O O O O O O O Si Si O Si O O O O Si Si O O Si O O Si Si O Si O Si Si O O O O Si Si O O O O O O O Si Si O O O Si Si Si O O Si O O O Si O O O Si O O O O Hf O O O O Hf O O O O Hf O O O O O O Hf O Hf O O Hf O O O O Hf Hf Hf Hf Hf O Hf Hf Hf Hf O Hf Hf Hf O Hf O O O O Hf O Hf O O O O O O O O O O Hf O O Hf O Hf O O O O O O Mg O O O Mg V Mg O Mg V O Mg O O Mg", "tags": "0010011010001101100100001001101110110010011110000110110111001001011101011112112111121122221212222122122211212111212211221112211122121222112221121111111111111111111", "positions_angstrom": [[9.808, 4.388, 5.892], [6.827, 3.411, 7.686], [9.288, 6.694, 11.947], [0.954, 9.727, 6.339], [6.502, 7.398, 5.343], [5.01, 6.753, 9.703], [3.028, 4.508, 9.118], [2.878, 5.903, 8.248], [8.358, 7.677, 9.68], [0.759, 0.532, 5.354], [5.803, 4.938, 5.895], [9.678, 7.114, 7.347], [5.563, 5.586, 12.259], [2.356, 2.071, 11.495], [9.866, 4.404, 7.506], [3.221, 8.381, 9.281], [9.836, 1.356, 11.783], [4.779, 7.23, 7.18], [6.358, 0.833, 6.327], [10.003, 0.193, 10.635], [8.28, 4.0, 5.498], [10.03, 7.358, 5.784], [0.396, 3.266, 5.399], [7.738, 0.859, 7.226], [6.236, 4.566, 9.97], [0.888, 8.255, 5.658], [6.811, 3.658, 6.089], [8.767, 8.0, 11.186], [2.897, 10.065, 11.3], [4.859, 0.7, 7.043], [10.479, 4.144, 8.958], [5.235, 9.139, 10.852], [5.392, 2.154, 12.485], [3.263, 0.778, 7.478], [5.817, 3.409, 8.937], [3.63, 4.798, 10.63], [3.914, 7.117, 8.523], [10.159, 9.804, 7.361], [6.488, 1.891, 11.306], [6.037, 6.415, 6.538], [4.265, 3.652, 8.504], [9.947, 4.077, 12.136], [5.939, 2.037, 9.797], [1.577, 3.802, 9.011], [6.289, 9.58, 11.946], [0.844, 1.93, 6.204], [7.196, 6.24, 7.697], [6.655, 10.052, 5.346], [10.175, 5.834, 5.217], [0.92, 0.397, 9.938], [10.216, 5.474, 9.856], [2.39, 1.992, 6.767], [3.393, 7.627, 11.977], [2.391, 0.866, 10.458], [7.415, 8.677, 5.74], [9.825, 9.215, 11.28], [9.651, 3.0, 9.76], [3.248, 0.999, 9.081], [9.21, 0.554, 7.873], [8.287, 7.394, 8.115], [9.294, 2.833, 11.332], [6.299, 2.237, 5.482], [8.869, 8.301, 5.096], [3.66, 8.726, 10.84], [10.222, 1.77, 7.404], [7.72, 2.885, 11.611], [7.067, 0.389, 11.448], [5.152, 5.516, 10.735], [7.6, 8.695, 7.383], [8.923, 0.356, 9.442], [2.43, 9.941, 7.007], [10.313, 5.527, 11.475], [3.307, 0.617, 14.332], [2.964, 10.044, 19.099], [8.562, 10.244, 16.805], [6.588, 8.589, 22.731], [5.332, 1.154, 14.408], [6.638, 8.282, 15.712], [3.09, 8.592, 22.733], [10.124, 2.017, 18.071], [4.622, 5.889, 16.218], [5.963, 9.296, 17.181], [4.84, 3.065, 14.843], [4.835, 6.186, 20.728], [1.481, 7.867, 18.091], [5.832, 9.806, 13.474], [4.833, 2.188, 22.304], [10.086, 6.15, 22.689], [1.336, 8.911, 20.919], [3.086, 3.337, 22.742], [9.456, 4.282, 16.246], [6.584, 0.896, 22.675], [3.889, 8.933, 16.805], [3.087, 10.026, 21.199], [1.329, 0.94, 20.72], [6.588, 10.027, 21.202], [4.832, 0.936, 20.719], [10.171, 1.588, 15.14], [10.088, 10.03, 21.205], [10.088, 8.594, 22.737], [10.021, 4.877, 19.023], [4.838, 8.909, 20.913], [8.337, 0.94, 20.723], [4.838, 7.442, 22.309], [1.332, 0.761, 18.542], [8.467, 0.813, 18.588], [1.334, 2.188, 22.309], [2.58, 9.728, 15.54], [6.581, 3.337, 22.732], [1.126, 5.948, 18.383], [8.259, 4.274, 18.096], [0.64, 2.954, 16.388], [8.339, 7.443, 22.31], [7.437, 2.421, 17.945], [6.585, 4.777, 21.208], [3.085, 4.778, 21.215], [3.486, 4.209, 15.842], [5.371, 0.617, 16.427], [1.337, 7.444, 22.314], [10.085, 0.898, 22.68], [1.103, 10.184, 16.771], [2.173, 2.125, 17.473], [6.626, 4.606, 19.216], [10.087, 4.78, 21.216], [8.34, 6.188, 20.727], [3.404, 8.141, 18.596], [10.099, 10.055, 19.051], [6.74, -0.279, 18.876], [8.337, 3.662, 20.922], [8.341, 8.911, 20.917], [4.497, 3.72, 17.611], [3.087, 6.149, 22.686], [9.954, 6.895, 16.922], [3.082, 0.895, 22.67], [1.336, 3.664, 20.927], [6.59, 6.147, 22.68], [2.322, 6.668, 13.326], [9.124, 9.691, 14.23], [4.832, 3.66, 20.917], [8.335, 2.191, 22.309], [10.084, 3.339, 22.742], [5.216, 5.548, 18.156], [3.166, 6.011, 18.811], [1.333, 6.191, 20.732], [5.38, 7.676, 18.336], [7.45, 8.401, 12.09], [1.655, 4.748, 16.903], [1.934, 3.06, 14.899], [6.405, 6.346, 15.519], [0.433, 5.998, 14.515], [3.368, 5.169, 13.999], [1.275, 5.933, 11.884], [4.747, 4.037, 13.048], [9.623, 5.931, 15.504], [2.1, 1.916, 13.355], [7.415, 1.296, 14.71], [7.672, 8.405, 14.088], [8.839, 0.518, 15.179], [8.256, 6.504, 14.645], [10.298, 8.823, 17.408], [2.015, 8.249, 14.53], [7.117, 5.472, 17.049], [5.479, 2.075, 17.791]]}, "run_times": ["melt and quench of 2 cells with the learned potential PET-MAD, 64 runs (163 atoms): 3,228 to 6,364 s each on 4 vCPUs (AMD EPYC, Intel Xeon).", "r²SCAN relaxation, 128 runs (163 atoms): 107 to 753 s each on 16 vCPUs (AMD EPYC, Intel Xeon).", "HSE06 single point, 4 runs (163 atoms): 547 to 902 s each on 16 vCPUs (AMD EPYC, Intel Xeon)."]}